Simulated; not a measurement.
{"formula": "C13H10Cl5NO", "space_group": "P-1", "property": "spin–orbit splittings at the band edges", "method": {"name": "r²SCAN with spin–orbit coupling", "program": "dft", "known_error": "In our tests on 11 semiconductors with no atom heavier than tellurium, r²SCAN's split-off energies were typically 5% under the measured ones (in Carrier and Wei, arXiv:cond-mat/0403409), while its gaps are usually too narrow, and its spin splittings have had only one test against measurement (Sakano et al., arXiv:1205.3005)."}, "notes": ["The bands, and so the gap, were made self-consistent with spin–orbit coupling, with no atom moved.", "The crystal has an inversion, which with time reversal keeps every level twofold, so no band's spins are split.", "Coordinates of k are in the reciprocal axes of the conventional cell.", "The remaining notes are on the crystal's structure and ground state.", "In a crystal of molecules, the gap in r²SCAN+rVV10 was typically 35 to 45% narrower than by G₀W₀ in our tests."], "values": {"r²SCAN_gap_without_the_coupling_eV": 3.47, "r²SCAN_gap_with_the_coupling_eV": 3.47, "valence_top_at": "zone-boundary point k = (0, 0, 0.5)", "conduction_bottom_at": "zone-boundary point k = (0, 0, 0.5)", "valence_spin_splitting_meV": 0, "valence_spin_splitting_coefficient_α_eV_Å": 0, "conduction_spin_splitting_meV": 0, "conduction_spin_splitting_coefficient_α_eV_Å": 0}, "structure": {"cell": {"a": 7.001, "b": 8.354, "c": 12.767, "alpha": 94.16, "beta": 102.3, "gamma": 100.81}, "sites": [["C", "2i", 0.0078, 0.3075, 0.4394], ["C", "2i", 0.0356, 0.1805, 0.6028], ["C", "2i", 0.0952, 0.409, 0.3631], ["C", "2i", 0.1276, 0.276, 0.5356], ["C", "2i", 0.1956, 0.7619, 0.5828], ["C", "2i", 0.1961, 0.8524, 0.0125], ["C", "2i", 0.2332, 0.9848, 0.954], ["C", "2i", 0.229, 0.8781, 0.1248], ["C", "2i", 0.2722, 0.858, 0.5114], ["C", "2i", 0.296, 0.0363, 0.1814], ["C", "2i", 0.3058, 0.1429, 0.0085], ["C", "2i", 0.338, 0.1674, 0.1207], ["C", "2i", 0.348, 0.343, 0.5659], ["H", "2i", -0.0214, 0.4327, 0.2982], ["H", "2i", 0.1239, 0.158, 0.679], ["H", "2i", 0.1875, 0.526, 0.4047], ["H", "2i", 0.1921, 0.3448, 0.3268], ["H", "2i", 0.2957, 0.7419, 0.6557], ["H", "2i", 0.2558, 0.9822, 0.3282], ["H", "2i", 0.3814, 0.4771, 0.581], ["H", "2i", 0.4194, 0.2953, 0.6382], ["H", "2i", 0.4303, 0.9121, 0.5296], ["H", "2i", 0.4172, 0.3113, 0.5002], ["O", "2i", 0.3275, 0.0683, 0.2877], ["N", "2i", 0.1598, 0.8865, 0.419], ["Cl", "2i", 0.11, 0.6584, 0.9465], ["Cl", "2i", 0.1931, 0.9516, 0.8161], ["Cl", "2i", 0.1936, 0.7134, 0.1967], ["Cl", "2i", 0.3537, 0.3061, 0.9375], ["Cl", "2i", 0.4337, 0.3611, 0.1883]], "relaxed_in": "r²SCAN+rVV10", "starting_structure": "a measured one from the Crystallography Open Database"}, "ground_state": {"method": "r²SCAN+rVV10", "program": "dft", "energy_above_hull_meV_per_atom": 269, "magnetic_order": "none"}, "notes_on_the_results": {"notes": ["Without the coupling, neither edge is a threefold level that lies clear of the other bands, so no split-off energy is given."]}, "run_times": {"this_property": ["r²SCAN single point, 2 runs (60 atoms): 5 s (18 k-points) and 25 s (72 k-points) on 16 vCPUs.", "r²SCAN single point with band energies, 2 runs (60 atoms, 18 k-points): 15 s (bands at 44 k-points) and 71 s (bands at 95 k-points) on 16 vCPUs.", "r²SCAN+SOC single point with band energies (60 atoms, 18 k-points, with a search for the band edges over many further k-points): 41 s on 16 vCPUs (Intel Xeon).", "Together these used 42 vCPU-minutes."]}}